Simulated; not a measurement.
{"formula": "BiPtSe", "space_group": "P2_13", "property": "pair of antisites", "of": {"defect": "Bi and Pt on each other's sites", "ends_as": "another defect, in which an exchanged atom lies far from the site that it was given", "charge": 0}, "method": {"name": "r²SCAN supercell, relaxed in a fixed cell", "program": "dft", "known_error": "It wasn't checked against measurement; in our tests larger cells changed it by up to 0.52 eV, and may change it by more where the two atoms aren't neighbours or leave their sites."}, "notes": ["Two nearby atoms of unlike elements, from among Bi and Pt, were exchanged in a supercell of 48 atoms that repeats every 11.3 Å, and all atoms were relaxed in the fixed cell.", "The values leave out spin–orbit coupling."], "values": {"energy_to_exchange_two_nearby_atoms_eV": 3.27}, "structure": {"cell": {"a": 6.505}, "sites": [["Bi", "4a", 0.3716, 0.3716, 0.3716], ["Pt", "4a", 0.0104, 0.0104, 0.0104], ["Se", "4a", 0.6201, 0.6201, 0.6201]], "relaxed_in": "r²SCAN", "starting_structure": "a calculated one from the Materials Project"}, "ground_state": {"method": "r²SCAN", "program": "dft", "energy_above_hull_meV_per_atom": 0, "magnetic_order": "none"}, "notes_on_the_results": {"notes": ["The cheapest pair that stays exchanged is Bi–Pt (4.07 Å), whose exchange takes 3.27 eV.", "The exchanged Bi ends 1.4 Å from the site that it was given, so the energy is that of what the swap turns into, and not of a plain pair of antisites. The distances that shorten by 0.4 Å or more, to under 3.6 Å, are 1 Bi–Pt from 4.07 to 2.65 Å, 3 Bi–Se from 3.59 to 3.19 Å and 3 Bi–Pt from 4.51 to 3.54 Å. One Bi atom moves by 1.4 Å.", "A learned potential (PET-OMat) gave DFT its first guesses, and found no other low minimum by pushing the atoms around this pair, leaving aside any in which it goes back. Also relaxed: Bi–Pt (4.19 Å), 0.29 eV higher. That comparison is only on the relaxation's coarser k-points. Bi–Pt (2.75 Å) doesn't count, since on relaxing one of the two atoms goes back to its own site. But the exchange of Bi–Pt (2.75 Å) then leaves another defect, with an atom of Pt 2.3 Å from the nearest Pt site. That takes only about 2.0 eV, on the relaxation's k-points and with no further check, so the crystal may disorder more easily than its swap suggests."]}, "run_times": {"this_property": ["The learned potential PET-OMat, relaxations of a supercell with an antisite pair, 2 runs (48 atoms): 24 s (1 defect position) and 34 s (2 defect positions) on 16 vCPUs.", "r²SCAN relaxation in a fixed cell, 4 runs (48 atoms, 3×3×3 k-mesh): from 76 s (6 steps) to 6.3 min (15 steps) on 16 vCPUs (Intel Xeon), summing to 12 min.", "r²SCAN single point, 7 runs (48 atoms): from 74 s to 4.8 min (both of those: 3×3×3 k-mesh, spin-polarised) on 16 vCPUs (Intel Xeon), summing to 20 min.", "r²SCAN single point, 2 runs (12 atoms): 26 s (108 k-points) and 65 s (500 k-points) on 4 vCPUs (Intel Xeon).", "Together these used 9.0 vCPU-hours.", "Its runs, timed or not, include those on the perfect crystal."]}}